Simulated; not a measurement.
{"property": "how strain changes a point defect's energies", "host": "fcc Pt", "formula": "Pt", "defect": "Re on a site of Pt", "symbol": "Re_Pt", "method": "Plane-wave PAW DFT, in a supercell of 108 sites with 6×6×6 k-points, Methfessel–Paxton smearing of 0.2 eV and the defect's own symmetry, at 0 K and without vibrations, dispersion or spin–orbit coupling. It started on that site and was rattled and relaxed, and no other site was searched. PBEsol relaxed the atoms to 0.005 eV/Å without strain, and to 0.01 at each strain of the series. r²SCAN and RPBE each moved the atoms again, without strain. Each method has its own lattice and elastic constants, and its cutoff's middle is 390 eV in PBEsol, 570 eV in r²SCAN and 390 eV in RPBE. Each relaxed cell was searched for lower electronic states of that symmetry. A strained one starts from the unstrained structure and magnetic order, so another form may come lower under strain. Dipoles come from the stress less the perfect supercell's, averaged over the defect's own symmetry.", "known_error": "On about 4×4×4 k-points the main method (PBEsol, or RPBE in Fe, Co and Ni) missed 63 measured volumes of solutes and vacancies in elemental metals by just over 25% of their mean size on average, with every clear sign right, which narrowly fails a mark that was set beforehand. It was worst in iron and for both vacancies that were checked, whose contractions came out about twice the measured ones. No compound was checked. The series' departures from straight lines depend on the k-mesh, and are unsure.", "definitions": "Strain and stress are positive in tension. The conventional cell's a lies along x and its b in the plane of x and y, and tensors are listed as xx, yy, zz, yz, xz and xy. The elastic dipole is minus the formation energy's slope in the strain, with the atoms' chemical potentials fixed. The relaxation volume is that energy's slope in the pressure, where 1 Å³ is 6.24 meV/GPa. It's the crystal's change of volume at a fixed number of sites. An atom's listed neighbours are only its nearest, and may leave out bonds that are over about a tenth longer. Under biaxial strain the crystal is a film on the named plane with a free face, and under uniaxial stress a bar along the named direction with free sides, both by linear elasticity.", "notes": ["r²SCAN has no value for the defect, since the perfect supercell fell into another electronic state."], "host_crystal": {"space_group": "Fm-3m", "a_b_c_Å": {"PBEsol": [3.918, 3.918, 3.918], "r²SCAN": [3.94, 3.94, 3.94], "RPBE": [3.992, 3.992, 3.992]}, "volume_per_atom_Å3": {"PBEsol": 15.03, "r²SCAN": 15.29, "RPBE": 15.91}, "bulk_modulus_GPa": {"PBEsol": 288, "r²SCAN": 272, "RPBE": 231}, "elastic_constants_in_PBEsol_GPa": {"C11": 359, "C12": 253, "C44": 76}}, "structure_in_PBEsol": {"point_group_within_0.04_Å": "m-3m", "in_words": "One Re has 12 Pt at 2.73 Å, and lies on a site of Pt, which in the perfect crystal has 12 neighbours at a mean 2.77 Å.", "nearest_atoms_Å": ["Re 0.00 0.00 0.00", "Pt 1.93 1.93 0.00", "Pt 1.93 0.00 1.93", "Pt 1.93 0.00 -1.93", "Pt -1.93 1.93 0.00", "Pt -1.93 -1.93 0.00", "Pt 0.00 -1.93 -1.93", "Pt -1.93 0.00 1.93", "Pt 0.00 1.93 1.93", "Pt 0.00 -1.93 1.93", "Pt 1.93 -1.93 0.00", "Pt -1.93 0.00 -1.93", "Pt 0.00 1.93 -1.93"]}, "Bader_charges_and_volumes_in_PBEsol": "Re +0.94 e and 13.1 Å³", "elastic_dipole_eV": {"PBEsol": [-1.6, -1.6, -1.6, 0.0, 0.0, 0.0], "RPBE": [-2.0, -2.0, -2.0, 0.0, 0.0, 0.0]}, "relaxation_volume_Å3": {"PBEsol": -0.9, "RPBE": -1.4}, "slopes_of_the_formation_energy": {"meV_per_%_of_biaxial_strain": {"(1 1 1)": {"PBEsol": 13, "RPBE": 15}}, "meV_per_%_of_strain_under_uniaxial_stress": {"[1 0 0]": {"PBEsol": 3, "RPBE": 3}}}, "agreement_of_the_methods": "Each of the defect's volumes and slopes has 2 methods. Of the 2 that aren't close to zero, they agree on every sign, and their range is a median 25% of the largest size.", "series_in_PBEsol": {"hydrostatic_pressure": {"volume_change_%": [-1.5, 0.0, 1.5], "pressure_GPa": [4.5, 0.0, -4.13], "defect": {"change_in_formation_energy_meV": [-24, 0, 24], "mean_distance_from_Re_to_its_12_nearest_Pt_Å": [2.715, 2.726, 2.736]}}, "biaxial_strain_on_(1 1 1)": {"strain_%": [-2.0, -1.0, 0.0, 1.0, 2.0], "stress_GPa": [-8.05, -3.65, 0.0, 3.17, 6.1], "volume_change_per_unit_strain": 0.78, "defect": {"change_in_formation_energy_meV": [35, 4, 0, 28, 85], "mean_distance_from_Re_to_its_12_nearest_Pt_Å": [2.714, 2.72, 2.726, 2.731, 2.737]}}, "uniaxial_stress_along_[1 0 0]": {"strain_%": [-1.0, 0.0, 1.0], "stress_GPa": [-1.44, 0.0, 1.56], "volume_change_per_unit_strain": 0.17, "defect": {"change_in_formation_energy_meV": [-1, 0, 4], "mean_distance_from_Re_to_its_12_nearest_Pt_Å": [2.725, 2.726, 2.727]}}}, "run_times": ["PBEsol relaxation, in the DFT code (108 atoms): 35 s on 32 vCPUs (AMD EPYC).", "PBEsol relaxation and search for lower states of the perfect supercell, in the DFT code (108 atoms): 134 s on 32 vCPUs (AMD EPYC).", "PBEsol relaxation and search for lower states, in the DFT code (108 atoms): 323 s on 32 vCPUs (AMD EPYC).", "PBEsol relaxations and searches for lower states under strain of the perfect supercell, in the DFT code, 3 runs (108 atoms): 250 to 913 s each on 32 vCPUs (AMD EPYC).", "PBEsol relaxations and searches for lower states under strain, in the DFT code, 3 runs (108 atoms): 917 to 1,720 s each on 32 vCPUs (AMD EPYC, Intel Xeon).", "r²SCAN relaxation and search for lower states of the perfect supercell, in the DFT code (108 atoms): 487 s on 32 vCPUs (Intel Xeon).", "r²SCAN relaxation and search for lower states, in the DFT code (108 atoms): 3,088 s on 32 vCPUs (Intel Xeon).", "RPBE relaxation and search for lower states of the perfect supercell, in the DFT code (108 atoms): 155 s on 32 vCPUs (AMD EPYC).", "RPBE relaxation and search for lower states, in the DFT code (108 atoms): 677 s on 32 vCPUs (AMD EPYC)."]}